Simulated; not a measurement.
{"step": "SiI3* → SiI2* + I*", "face": "hexagonal MoSi₂(10-11)", "about": "Part of a network of reactions for the thermal atomic layer deposition of MoSi2 on itself. The slab was cut from the crystal at rev-vdW-DF2's lattice (a = 4.612, c = 6.600 Å), and is 6.8 Å thick, with its lowest 45% of atoms held and Si outermost. In rev-vdW-DF2 it had the lowest surface energy, by only 0.7%, of 24 endings of 6 low-index faces that aren't polar, each in its smallest cell, at chemical potentials midway between those of the film's equilibria with its two neighbouring solids. In rev-vdW-DF2's tests of this slab with Cl, CO and an adatom, a finer k-mesh than the energies' moved an energy of adsorption by up to 0.02 eV (1.5%), a wider cell (where the site was the same) by 0.02 eV (1.3%), and more held layers by 0.03 eV (2.0%), where the percentages are of those energies' mean size. The solid MoSi2 of a cycle's reactions is the usual form, against which this one's static energy is +0.028 eV an atom in rev-vdW-DF2. The film is taken to be this form of the crystal, though it may grow in another, or be amorphous.", "method": "Plane-wave PAW DFT in our DFT code. rev-vdW-DF2 made the structures and vibrations, from starts that learned potentials proposed, and r²SCAN+rVV10, optB88-vdW and RPBE are single points on those structures. optB88-vdW is close kin to rev-vdW-DF2, so their agreement shows little, and RPBE has no dispersion, so it binds large fragments too weakly. A star marks what is adsorbed. Each fragment is alone in its cell on a clean face, where a film that grows is crowded and rough. Energies are electronic, with no zero-point energy unless they say so. The slab is Mo18Si42, with its lowest 27 atoms held, in a cell of 1.07 nm² by 22.5 Å, with a dipole correction. Its k-mesh is 2×2 shifted for structures and 3×3 for energies, which are extrapolated from a Gaussian smearing of 0.2 eV. Each energy had a search for lower electronic states. rev-vdW-DF2's also tested for a magnet, and the other methods have spin only where it found one. Wavenumbers are with the slab held still, so by the reduced mass the stretch of a bond to one of its atoms is too low, by up to about half where that atom is much the lighter. Reactants and products are each at their lowest found, and apart, from runs that aren't among those timed here. Atoms count as bonded within 1.22 times the sum of their covalent radii plus 0.1 Å, and hollows of different stacking aren't told apart.", "search": "The learned potential PET-MAD began 18 scans and 40 guesses with the bonds half made, and refined the lowest, which it also tried at 24 other places. Another learned potential climbed from 32 copies of the lowest tops. DFT tried 2 of the lowest paths, and a lower one may exist. Moves between sites and conformers are taken to be faster than the step. One calculator jumped between all these structures, which is the likely cause of any warning on its trajectory's energy.", "known_errors": ["Against 15 barriers of small molecules on Ru, Rh, Ir and NiAl, derived from measurements (three are those of functionals that match molecular beams, one of them RPBE), the mean absolute error was 0.41 eV (46% of the mean size) in rev-vdW-DF2, 0.50 (55%) in r²SCAN+rVV10, 0.35 (39%) in optB88-vdW and 0.16 (18%) in RPBE. On average rev-vdW-DF2 put the 7 from the gas 0.56 eV (77%) too low, the 5 splittings on the surface 0.29 eV (31%) too low and the 3 recombinations 0.28 eV (22%) too high. In rev-vdW-DF2, 29 differences between them of over 0.2 eV (0.87 on average) were 58% off, and 86% had the right sign. So rev-vdW-DF2 missed our pass mark (0.2 eV and 25%, with differences under 50% off and 85% right in sign). RPBE met it. Trends between faces are barely tested. No measured case had a halogen, a precursor or a large ligand, or was on Mo or a silicide.", "A random 162 steps were searched again on PET-MAD alone, about three times as hard and from another seed. In rev-vdW-DF2 its top was over 0.1 eV lower (about 14% of a typical barrier) in 24, and that much higher in 11. Only 10 of the lower ones were converged saddles that lead to the products, and those were at most 0.5 eV lower.", "As a test of the program alone, VASP made r²SCAN+rVV10 single points on the same structures for 1099 steps of smaller fragments without spin. Its barriers differed from our DFT code's by a mean 0.004 eV (0.6% of their mean size), and by at most 0.03."], "outcome": "The top is a saddle that was converged on DFT's forces, with a negative curvature along its mode. DFT relaxations from its two sides gave the structures before and after it. Those could stop at 0.05 eV/Å, so either may be a shelf and no true minimum.", "top_above_the_reactants_eV": {"rev-vdW-DF2": 0.04, "r²SCAN+rVV10": 0.09, "optB88-vdW": 0.06, "RPBE": 0.06, "range": "0.05 eV, of values near zero (0.05 eV without RPBE)"}, "rates": {"about": "By transition-state theory, at kT/h over the highest in free energy of the top and the two sides, with no tunnelling, diffusion or count of equivalent paths. Where two fragments meet, a constant is per site, and is to be multiplied by both coverages. The adsorbate's atoms vibrate harmonically on a rigid slab, with imaginary modes and those under 50 cm⁻¹ raised to that, which understates the entropy of what is loosely bound.", "°C": [200, 300, 400], "forward": {"rev-vdW-DF2_zero_point_change_to_the_top_eV": -0.01, "rev-vdW-DF2_prefactor_over_the_top_at_300_°C_per_s": "4.1e+12", "log10_rate_constant_per_s": {"rev-vdW-DF2": [12.3, 12.4, 12.4], "r²SCAN+rVV10": [11.8, 12.0, 12.1], "optB88-vdW": [12.1, 12.2, 12.3], "RPBE": [12.1, 12.2, 12.3], "range": [0.5, 0.4, 0.3], "range_without_RPBE": [0.5, 0.4, 0.3]}}, "backward": {"rev-vdW-DF2_zero_point_change_to_the_top_eV": -0.02, "rev-vdW-DF2_prefactor_over_the_top_at_300_°C_per_s": "5.7e+12", "log10_rate_constant_per_s": {"rev-vdW-DF2": [4.8, 6.2, 7.2], "r²SCAN+rVV10": [3.1, 4.8, 6.0], "optB88-vdW": [3.9, 5.5, 6.6], "RPBE": [3.8, 5.4, 6.5], "range": [1.7, 1.4, 1.2], "range_without_RPBE": [1.7, 1.4, 1.2]}}}, "in_rev-vdW-DF2": {"apart": {"SiI3*": "Si to 1 Mo and 2 Si; I to 1 Si; I to 1 Mo and 1 Si", "I*": "I to 1 Mo and 1 Si", "SiI2*": "I to 1 Si; Si to 1 Mo and 1 Si"}, "along_the_path": {"before": {"eV_against_the_top_on_the_structures_mesh": -0.03, "parting_Si2–I3_Å": 2.68, "bonded": "Si to 1 Mo and 2 Si; I to 1 Si; I to 1 Mo and 1 Si"}, "top": {"eV_against_the_top_on_the_structures_mesh": 0.0, "parting_Si2–I3_Å": 2.94, "bonded": "Si to 1 Mo and 2 Si; I to 1 Si; I to 1 Mo and 1 Si"}, "after": {"eV_against_the_top_on_the_structures_mesh": -0.93, "parting_Si2–I3_Å": 4.63, "bonded": "Si to 1 Mo and 4 Si; I to 1 Si; I to 1 Mo and 1 Si"}}, "at_the_top": {"bonds_to_the_slab_Å": {"Si2–Mo(s)": [2.51], "Si2–Si(s)": [2.61, 2.83], "I3–Si(s)": [2.77], "I4–Si(s)": [2.68], "I4–Mo(s)": [2.9]}, "own_bonds_Å": {"I1–Si2": 2.5, "Si2–I3": 2.94, "Si2–I4": 2.82}, "bader_charge_e": -0.43, "bader_charges_e": {"I1": -0.37, "Si2": 0.57, "I3": -0.33, "I4": -0.29}, "work_function_eV": {"clean": 5.07, "with_it": 4.74}, "d_band_centre_of_the_bonded_atoms_when_clean_eV": -0.19, "largest_move_of_a_slab_atom_Å": 0.96, "wavenumbers_cm-1": "63i 30 39 48 60 72 83 89 99 121 185 361", "structure_Å": "I1 0.00 0.00 2.93; Si2 0.37 1.51 0.96; I3 1.98 3.63 2.20; I4 -1.55 3.51 1.48; Mo(s) 0.64 1.43 -1.53; Si(s) -1.57 0.11 -0.56; Si(s) 2.80 1.15 0.08; Si(s) 1.66 3.76 -0.54; Mo(s) -0.77 4.33 -1.20; Si(s) -3.77 2.70 0.22"}}, "notes": ["Past the top further bonds part, to give SiI* + 2 I*, so the path doesn't end at the equation's products, and any backward rate follows only from detailed balance."], "notes_on_the_results": {"doubts": ["SiI3* moves an atom of the slab by 0.9 Å, so it doesn't simply lie on the face as that was cut.", "I* moves an atom of the slab by 0.85 Å, so it doesn't simply lie on the face as that was cut.", "SiI2* moves an atom of the slab by 0.87 Å, so it doesn't simply lie on the face as that was cut.", "The top moves an atom of the slab by 0.96 Å, so it doesn't simply lie on the face as that was cut."]}, "run_times": ["a search for a fragment's poses with the learned potential PET-MAD (64 atoms): 623 s on 16 vCPUs (Intel Xeon).", "a search for a step's saddles with the learned potential PET-MAD (64 atoms): 289 s on 16 vCPUs (Intel Xeon).", "rev-vdW-DF2 search for a saddle and its ends in our DFT code, with the learned potential PET-MAD choosing the steps (64 atoms): 484 s on 16 vCPUs (AMD EPYC).", "rev-vdW-DF2 relaxation of a slab in our DFT code (60 atoms): 35 s on 16 vCPUs (Intel Xeon).", "rev-vdW-DF2 single point on a slab in our DFT code, with a search for lower electronic states, 3 runs (60 to 64 atoms): 17 to 274 s each on 16 vCPUs (AMD EPYC).", "r²SCAN+rVV10 single point on a slab in our DFT code, with a search for lower electronic states, 2 runs (60 to 64 atoms): 61 to 216 s each on 16 vCPUs (AMD EPYC, Intel Xeon).", "optB88-vdW single point on a slab in our DFT code, with a search for lower electronic states, 2 runs (60 to 64 atoms): 23 to 101 s each on 16 vCPUs (AMD EPYC, Intel Xeon).", "RPBE single point on a slab in our DFT code, with a search for lower electronic states, 2 runs (60 to 64 atoms): 34 to 42 s each on 16 vCPUs (Intel Xeon).", "searches for saddles and their ends with a learned potential, and not DFT (64 atoms): 20 s on one shared H100.", "rev-vdW-DF2 force constants of an adsorbate by finite differences in our DFT code (64 atoms): 300 s on 16 vCPUs (AMD EPYC)."]}